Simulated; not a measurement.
{"formula": "FeCO3", "space_group": "R-3c", "property": "how the gap and the moments change with volume and pressure", "method": {"name": "a calculation under pressure, starting from the crystal as relaxed in BEEF-vdW", "program": "VASP 6.6.1", "run_in": "BEEF-vdW", "as_run": ["VASP calculated the response to pressure, in BEEF-vdW."], "in_general": "The crystal is held at 2% less and more volume, or 1% if its gap is narrow, with its shape and atoms relaxed, in the ground state's own method and magnetic order. The gap is that method's own, and not a hybrid's. No slope counts where the two sides differ widely, as when another band edge or spin state takes over. Our DFT code or VASP gives each cell's forces, stress, moments and levels. Our DFT code relaxes the atoms, and our own scripts do so for VASP, whose stress they correct for its cutoff. They also choose the cells and take differences."}, "notes": ["These calculations were built for searches that have targets. A number that is said to meet or count for no target, or not to be judged, is one that we don't rely on."], "caution": "Some of these results are doubtful; see the notes after them.", "values": {"gap's_slope_with_the_logarithm_of_the_volume_in_eV": null, "gap's_slope_with_pressure_in_meV_per_GPa": null, "least_direct_gap's_slope_with_the_logarithm_of_the_volume_in_eV": null, "growth_of_the_moments_for_1%_more_volume_in_%": 0.1, "bulk_modulus_under_hydrostatic_pressure_in_GPa": 92}, "structure": {"cell": {"a": 4.75, "c": 15.683}, "sites": [["Fe", "6b", 0, 0, 0], ["C", "6a", 0, 0, 0.25], ["O", "18e", 0.2727, 0, 0.25]], "relaxed_in": "BEEF-vdW", "starting_structure": "a measured one from the Crystallography Open Database"}, "notes_on_the_results": {"notes": ["VASP calculated the response to pressure, in BEEF-vdW.", "Under pressure: with 2% less and more volume (steps of 0.02 in ln V), and the shape and atoms relaxed, in the same magnetic order, the pressure changes by +1.94 and −1.74 GPa, which is a bulk modulus of 91.9 GPa. Each 1% of volume changes a by 0.23% and c by 0.56%.", "The BEEF-vdW gap changes by −32 meV when squeezed and by −3 meV when stretched. Those make no single slope, as the bottom of the conduction bands moves to another k-point when stretched. The squeezed side alone gives a dE/d ln V of 1.61 eV and the stretched side −0.15, and neither counts for a target.", "The least direct gap changes by −29 meV when squeezed and by +14 meV when stretched. Those make no single slope. The squeezed side alone gives a dE/d ln V of 1.44 eV and the stretched side 0.70, and neither counts for a target.", "The integral of the spin density's size, which is 0.76 μB per atom, changes by −0.20% when squeezed and by +0.18% when stretched, so d ln m/d ln V is 0.10."]}, "run_times": {"this_calculation": ["The learned potential PET-OMat, finite-difference Hessian to precondition DFT's relaxation, 7 runs (10 atoms): 9 to 15 s each on 4 vCPUs (Intel Xeon), summing to 75 s.", "VASP, BEEF-vdW relaxation in a fixed cell, 7 runs (10 atoms, 384 k-points, spin-polarised): from 13 min (3 steps) to 41 min (4 steps) on 16 vCPUs, summing to 3.1 h.", "VASP, BEEF-vdW single point with band energies, 3 runs (10 atoms, 384 k-points, bands at 126 k-points, spin-polarised): 14 to 22 min each on 16 vCPUs, summing to 49 min.", "Together these used 63 vCPU-hours."]}}